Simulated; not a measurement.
{"formula": "Ba6SrIr", "space_group": "C2/c", "property": "orbital make-up of the electronic states", "method": {"name": "r²SCAN, with Löwdin's projections of the states", "program": "our DFT code", "known_error": "In our tests on 61 crystals, our DFT code and VASP agreed within 0.05 eV on a centre and 1 point on a share nine times in ten, but another choice of orbitals often changes a share by 10 to 60% of itself, and typically moves a centre by 0.1 eV, or by 0.3 for an early metal's d and 0.7 for a metal's p."}, "notes": ["Our DFT code projects the states on free atoms' orbitals, made orthogonal by Löwdin's method, and our own script averages over energy, so counts and shares are approximate.", "The values leave out spin–orbit coupling.", "The remaining notes are on the crystal's structure and ground state.", "r²SCAN can give a metal moments that are too large, or that the real one lacks, and can choose the wrong order."], "caution": "Some of these results are doubtful; see the notes after them.", "structure": {"cell": {"a": 15.558, "b": 7.872, "c": 15.459, "beta": 101.79}, "sites": [["Ba", "8f", 0.0807, 0.0967, 0.8956], ["Ba", "8f", 0.1474, 0.4371, 0.534], ["Ba", "8f", 0.2162, 0.0891, 0.1684], ["Sr", "4e", 0, 0.4076, 0.25], ["Ir", "4c", 0.25, 0.25, 0]], "relaxed_in": "r²SCAN", "starting_structure": "a calculated one from the Alexandria database"}, "values": {"filled_shells": null, "shares_at_the_fermi_level_percent": null}, "ground_state": {"method": "r²SCAN", "program": "our DFT code", "energy_above_hull_meV_per_atom": 0, "magnetic_order": "ferromagnetic", "kind_of_order_is_decided_in_this_method": false}, "notes_on_the_results": {"notes": ["A run for this analysis departs from the ground state's: a moment differs by 0.84 μB. So one of the two isn't converged, or they are in different states. For that reason its figures, which follow, don't count as the crystal's values. Filled states per atom, of the shells that this analysis covers, with their centre, and in brackets their mean energies around the 10% and the 90% mark: Ba 5p, 6.0 electrons at −14.43 eV (−14.63 to −14.28); Ir 5d, 8.8 electrons at −2.13 eV (−2.26 to −1.88). Energies are from the Fermi level, and states are counted down to −12 eV, or −17 for Ba 5p. A shell may have gaps between its marks, and a little weight in a distant band can pull either one far out.", "A run for this analysis departs from the ground state's: a moment differs by 0.84 μB. So one of the two isn't converged, or they are in different states. For that reason its figures, which follow, don't count as the crystal's values. States at the Fermi level, per eV and per atom of each element: Ba 5d 0.694, Sr 4d 0.754 and Ir 5d 0.083. So the states there are 66% Ba 5d, 12% Sr 4d, 1% Ir 5d and 21% in other orbitals. The d shells of Ba and Sr are wide enough to take in part of their neighbours' states, so their shares can be too high. All the states, of both spins, per eV and atom: 0.791 at the Fermi level. Below it they average 0.983 over 0.3 eV and 0.748 over 1.5 eV, and above it 0.984 and 1.667. Within 1.5 eV of the Fermi level, and averaged over about 0.1 eV, that density is highest (2.21) at the upper end of that range. It is lowest (0.090) at −1.45 eV.", "The remaining notes are on the crystal's structure and ground state.", "The magnetic order is undecided, since a rougher run with opposed spins, which are slight within the atomic spheres, ended near or below parallel spins and wasn't followed up."]}, "run_times": {"this_property": ["Our DFT code, r²SCAN single point with density of states, 8 runs (16 atoms, 500-point k-mesh for the density of states, spin-polarised): from 23 min (75 k-points) to 35 min (256 k-points) on 16 vCPUs (AMD EPYC), summing to 3.8 h.", "Of these, the runs added for the analysis of the shells (methods run: r²SCAN) used 30 vCPU-hours.", "Of these, the runs added for the analysis of the Fermi level (methods run: r²SCAN) used 30 vCPU-hours.", "A calculation may also rest on runs that weren't added for it."]}}